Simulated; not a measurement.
{"formula": "SrPt2Cd4", "space_group": "P4_2/mnm", "property": "electric field gradients and quadrupole couplings", "method": {"name": "r²SCAN", "program": "dft", "known_error": "These runs use's own PAW data, which differ from the ground state's."}, "notes": ["The gradients are for atoms at rest. Vzz is the tensor's principal value of largest size. A coupling is the size of eQVzz/h, for the isotope's tabulated quadrupole moment Q (Stone, IAEA, INDC(NDS)-0833, 2021).", "Spin–orbit coupling is left out, which can move the gradients at and beside Pt. In our tests it moved some heavy elements' by next to nothing, and Bi's in Bi₂Se₃ by over half.", "We haven't compared a gradient at Pt with measurement, so the known error doesn't cover it."], "caution": "Some of these results are doubtful; see the notes after them.", "structure": {"cell": {"a": 8.287, "c": 4.47}, "sites": [["Sr", "2a", 0, 0, 0], ["Pt", "4f", 0.2811, 0.2811, 0], ["Cd", "8i", 0.1575, 0.5915, 0]], "relaxed_in": "r²SCAN", "starting_structure": "a measured one from the Crystallography Open Database"}, "values": {"sites": {"Sr": {"Vzz_1e21_V_per_m2": -2.47, "asymmetry": 0.85, "isotope": "87Sr", "quadrupole_coupling_size_MHz": 18.2, "highest_NQR_line_MHz": 2.85}, "Pt": {"Vzz_1e21_V_per_m2": 21.4, "asymmetry": 0.31, "Vzz_axis": "at right angles to c"}, "Cd": {"Vzz_1e21_V_per_m2": 11.5, "asymmetry": 0.45}}}, "ground_state": {"method": "r²SCAN", "program": "dft", "energy_above_hull_meV_per_atom": 0, "magnetic_order": "none"}, "notes_on_the_results": {"notes": ["By Löwdin's projections in the DFT code, Pt's d orbitals hold 9.41 electrons, and dxy + dx²−y² − (dxz + dyz)/2 − dz² is −0.05, with z along the axis of Vzz. These counts move charge from anions to cations, so they compare only between sites with like neighbours, and to about 0.03 electron. A positive imbalance makes Vzz more positive, but uneven p orbitals, which aren't counted, often outweigh it.", "The gradient at Pt is what is left of large parts that cancel.", "At Sr and Cd, a coarser mesh of k-points may change the gradient by up to a quarter, or by 0.04 × 10²¹ V/m² where it is small.", "Where the asymmetry is near 1, Vzz's sign and axis say little."]}, "run_times": {"this_property": ["r²SCAN single point with electric field gradients (14 atoms, 686 k-points): 94 s on 4 vCPUs (Intel Xeon).", "r²SCAN single point with electric field gradients on a coarser k-mesh as a check (14 atoms, 300 k-points): 35 s on 4 vCPUs (Intel Xeon).", "r²SCAN single point (14 atoms, 300 k-points): 44 s on 4 vCPUs (AMD EPYC).", "Together these used 12 vCPU-minutes."]}}